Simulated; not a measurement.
{"formula": "LiPN2", "space_group": "I-42d", "property": "refractive index and optical absorption", "method": {"name": "r²SCAN by independent particles, moved to HSE06's gap, without excitons, local fields, phonons or spin–orbit coupling", "program": "dft", "known_error": "In our tests on 54 crystals with direct gaps over 1.2 eV, it missed the refractive index measured below the gap by 3% on average, while Abbe numbers were about a quarter too high, and absorption near the edge was often only half the measured."}, "notes": ["The remaining notes are on the crystal's structure and ground state.", "The gap in r²SCAN is typically 20 to 30% too narrow, by our tests."], "structure": {"cell": {"a": 4.527, "c": 7.252}, "sites": [["Li", "4a", 0, 0, 0], ["P", "4b", 0, 0, 0.5], ["N", "8d", 0.3314, 0.25, 0.125]], "relaxed_in": "r²SCAN", "starting_structure": "a measured one from the Crystallography Open Database"}, "values": {"refractive_index_at_long_wavelengths": 1.97, "electronic_permittivity": 3.87, "refractive_index_at_589_nm": 2.0, "refractive_index_at_589_nm_by_polarisation": {"across c": 1.99, "along c": 2.01}, "birefringence_at_long_wavelengths": 0.015, "birefringence_at_589_nm": 0.018, "abbe_number": 50, "onset_of_direct_absorption_at_1_per_μm_eV": 6.24, "onset_above_band_gap_eV": 1.1, "onset_of_direct_absorption_at_10_per_μm_eV": 6.8, "direct_absorption_at_589_nm_per_μm": 0, "efficiency_of_an_ideal_solar_cell_0.5_μm_thick_by_direct_absorption_percent": 0.0}, "ground_state": {"method": "r²SCAN", "program": "dft", "energy_above_hull_meV_per_atom": 0, "magnetic_order": "none"}, "notes_on_the_results": {"notes": ["Every transition is moved up by 0.81 eV, which makes the least direct gap 6.04 eV, as in HSE06. The band gap in HSE06 is 5.14 eV, and without phonons nothing is absorbed between the two.", "The transition across r²SCAN's least direct gap, at Γ, is forbidden or nearly so: its Kane energy 2|p|²/m is under 0.01 eV. The first transition at that point whose mean Kane energy is 1 eV or more lies 0.13 eV higher.", "Some polarisation reaches 1 per μm at 6.21 eV, and at 6.57 eV all of them do, a spread of 0.36 eV. By axis, it is first reached at 6.21 eV across c and 6.57 eV along c.", "Up to 13 eV, the mean ε₂, smoothed, has peaks of 7.1 at 9.5 eV and 5.6 at 11.1 eV.", "The onsets share the error of HSE06's gap. In our tests on crystals other than halides to which it gave 4 to 6 eV, HSE06 missed 14 measured band gaps by 0.4 eV on average, nearly always too narrow, and 28 edges of absorption by as much, either way."]}, "run_times": {"this_property": ["HSE06 single point with band energies (8 atoms, 75 k-points, bands at 3 k-points): 7 s on 16 vCPUs (AMD EPYC).", "r²SCAN single point with independent-particle optics, 2 runs (8 atoms, 6×6×6 k-mesh): 4 s (1 k-point for the optics, 14 empty bands) and 14 s (20 empty bands) on 4 vCPUs (AMD EPYC).", "Together these used 3.1 vCPU-minutes."]}}